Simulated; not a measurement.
{"formula": "Rh3InAl2", "space_group": "P4/mmm", "property": "orbital make-up of the electronic states", "method": {"name": "r²SCAN, with Löwdin's projections of the states", "program": "our DFT code", "known_error": "In our tests on 61 crystals, our DFT code and VASP agreed within 0.05 eV on a centre and 1 point on a share nine times in ten, but another choice of orbitals often changes a share by 10 to 60% of itself, and typically moves a centre by 0.1 eV, or by 0.3 for an early metal's d and 0.7 for a metal's p."}, "notes": ["Our DFT code projects the states on free atoms' orbitals, made orthogonal by Löwdin's method, and our own script averages over energy, so counts and shares are approximate.", "A shell's centre is the mean energy of the middle 80% of its filled states, over all its element's atoms, and its marks are the means around their 10% and 90% points. Its count includes its share of the bonds, so a formally empty shell has one too.", "Energies are from the Fermi level, and states are counted down to −12 eV, or −17 for In 5s, In 5p and Al 3p. A shell may have gaps between its marks, so its centre is a mean and needn't be a level. Weight in a distant band can pull a mark far out, and the centre too.", "Densities of states are of both spins, and are converged to about 5%, except beside narrow peaks and in dips. Those at the Fermi level are averaged over about 0.1 eV, so beside a steep edge they take in its tail.", "The rest of the states lies in shells that aren't named, such as most elements' outer s, or in no orbital, as between the atoms. Most metals' empty p shells aren't projected on, so their neighbours' counts and shares take in part of that weight.", "These states are calculated without spin–orbit coupling, which would split In 5p."], "structure": {"cell": {"a": 2.979, "c": 9.674}, "sites": [["Rh", "1a", 0, 0, 0], ["Rh", "2g", 0, 0, 0.3061], ["In", "1d", 0.5, 0.5, 0.5], ["Al", "2h", 0.5, 0.5, 0.1567]], "relaxed_in": "r²SCAN", "starting_structure": "a calculated one from the Alexandria database"}, "values": {"filled_shells": {"Rh 4d": {"electrons_per_atom": 8.5, "centre_eV": -2.92, "lower_mark_eV": -5.2, "upper_mark_eV": -1.3}, "In 5s": {"electrons_per_atom": 0.9, "centre_eV": -7.1, "lower_mark_eV": -9.7, "upper_mark_eV": -3.9}, "In 5p": {"electrons_per_atom": 2.0, "centre_eV": -4.27, "lower_mark_eV": -8.2, "upper_mark_eV": -1.2}, "Al 3p": {"electrons_per_atom": 2.0, "centre_eV": -4.42, "lower_mark_eV": -7.7, "upper_mark_eV": -1.5}}, "states_at_the_fermi_level_per_eV_per_atom": 0.28, "mean_states_per_eV_per_atom_in_ranges_from_the_fermi_level": {"−1.5 to 0 eV": 0.46, "−0.3 to 0 eV": 0.3, "0 to 0.3 eV": 0.27, "0 to 1.5 eV": 0.35}, "shares_at_the_fermi_level_percent": {"Rh 4d": 64, "Al 3p": 15, "In 5p": 11, "In 5s": 1, "the rest": 9}, "states_at_the_fermi_level_per_eV_per_atom_of_its_element": {"Rh 4d": 0.36, "In 5s": 0.013, "In 5p": 0.19, "Al 3p": 0.13}}, "ground_state": {"method": "r²SCAN", "program": "our DFT code", "energy_above_hull_meV_per_atom": 12, "magnetic_order": "none"}, "notes_on_the_results": {"notes": ["Within 1.5 eV of the Fermi level the density of states, per eV and atom and averaged over about 0.1 eV, is highest (1.04) at the lower end of that range. Within 1.5 eV of the Fermi level it is lowest (0.25) at +0.40 eV."]}, "run_times": {"this_property": ["Our DFT code, r²SCAN single point with density of states (6 atoms, 576 k-points, 3,388-point k-mesh for the density of states): 27 s on 4 vCPUs (AMD EPYC)."]}}